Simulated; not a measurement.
{"formula": "Na3UI2Br6", "space_group": "C2/m", "property": "electric field gradients and quadrupole couplings", "method": {"name": "r²SCAN+U (U = 1 eV on uranium)", "program": "dft", "known_error": "In our tests on 74 crystals, none a known magnet or with a U, 83 quadrupole couplings lay typically 10% from the measured ones, but small ones can be far off, and in four salts with nearly degenerate d orbitals Fe's Mössbauer splittings were mostly 1.6 to 3 times too large."}, "notes": ["The gradients are for atoms at rest. Vzz is the tensor's principal value of largest size. A coupling is the size of eQVzz/h, for the isotope's tabulated quadrupole moment Q (Stone, IAEA, INDC(NDS)-0833, 2021). A site's number counts its element's sites in the structure's order.", "Spin–orbit coupling is left out, which can move the gradients at and beside U and I. In our tests it moved some heavy elements' by next to nothing, and Bi's in Bi₂Se₃ by over half.", "The gradients are those of the magnetic state, whose order, uneven filling of the orbitals or slight distortion can give a site a gradient or an asymmetry that the structure's symmetry forbids. Where it makes a site's atoms differ, the largest is given. An NQR line leaves out the hyperfine field of that order, which would split it.", "The remaining notes are on the crystal's structure and ground state.", "The ground state's moments on uranium are the spins alone, without the orbital moments that spin–orbit coupling brings. The real moments on uranium, and their order, may be quite different, or they may vanish.", "In our tests on UO₂, CeO₂ and CeF₃, the gap in r²SCAN+U was about 1 to 3 eV too narrow (against the measured gaps in Chen and Kaltsoyannis, J. Phys. Chem. C 126, 11426, 2022; Lukens et al., Chemical Science, 2023; and Itoh et al., Journal of Luminescence, 2009).", "With spin–orbit coupling a gap in r²SCAN+U is usually too narrow, so it needn't be nearer the real one than the gap without.", "r²SCAN+U can choose the wrong magnetic order, or give one to a crystal that really has none."], "caution": "The crystal's structure or ground state is in some doubt; see the notes after the results.", "structure": {"cell": {"a": 15.39, "b": 8.681, "c": 6.399, "beta": 90.92}, "sites": [["Na", "2a", 0, 0, 0], ["Na", "4f", 0.25, 0.25, 0.5], ["U", "2d", 0, 0.5, 0.5], ["I", "4i", 0.177, 0, 0.2119], ["Br", "4i", 0.3573, 0, 0.7417], ["Br", "8j", 0.0746, 0.2785, 0.7406]], "relaxed_in": "r²SCAN+U (U = 1 eV on uranium)", "starting_structure": "a calculated one from the Alexandria database"}, "values": {"sites": {"Na1": {"Vzz_1e21_V_per_m2": -1.4, "asymmetry": 0.16, "isotope": "23Na", "quadrupole_coupling_size_MHz": 3.52, "highest_NQR_line_MHz": 1.77}, "Na2": {"Vzz_1e21_V_per_m2": -1.21, "asymmetry": 0.27, "isotope": "23Na", "quadrupole_coupling_size_MHz": 3.05, "highest_NQR_line_MHz": 1.54}, "U": {"Vzz_1e21_V_per_m2": null}, "I": {"Vzz_1e21_V_per_m2": 8.79, "asymmetry": 0.67, "isotope": "127I", "quadrupole_coupling_size_MHz": 146, "highest_NQR_line_MHz": 40.9}, "Br1": {"Vzz_1e21_V_per_m2": 11.8, "asymmetry": 0.07, "Vzz_axis": "towards a neighbouring U", "isotope": "79Br", "quadrupole_coupling_size_MHz": 87.9, "highest_NQR_line_MHz": 44.0}, "Br2": {"Vzz_1e21_V_per_m2": 13.1, "asymmetry": 0.44, "Vzz_axis": "towards a neighbouring U", "isotope": "79Br", "quadrupole_coupling_size_MHz": 97.5, "highest_NQR_line_MHz": 50.3}}}, "ground_state": {"method": "r²SCAN+U", "program": "dft", "energy_above_hull_meV_per_atom": 79, "magnetic_order": "ferromagnetic", "kind_of_order_is_decided_in_this_method": false}, "notes_on_the_results": {"notes": ["In 10²¹ V/m², Vzz comes out as +4.54 (asymmetry 0.63) at U. That isn't given as a value, since the f shell may be partly filled, and this calculation can't be relied on for which of its orbitals are filled.", "By Löwdin's projections, Br1's p orbital along the axis of Vzz holds 1.65 electrons, and the two across it 1.81 each on average; Br2's p orbital along the axis of Vzz holds 1.66 electrons, and the two across it 1.81 each on average. These counts move charge from anions to cations, so they compare only between sites with like neighbours, and to about 0.03 electron. In our tests an imbalance of under 0.2 electron followed the gradient poorly.", "The remaining notes are on the crystal's structure and ground state.", "The magnetic order is undecided, since the lowest states are too close to rank with confidence.", "The electrons with a U may settle in several states, and this is the lowest that a search found in this cell."]}, "run_times": {"this_property": ["r²SCAN+U single point with electric field gradients (12 atoms, 96 k-points, spin-polarised): 56 s on 16 vCPUs (Intel Xeon).", "r²SCAN+U single point (12 atoms, 96 k-points, spin-polarised): 52 s on 16 vCPUs (Intel Xeon).", "Together these used 29 vCPU-minutes."]}}